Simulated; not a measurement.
{"formula": "MoOCl2", "space_group": "C2/m", "property": "cell", "units": {"volume": "Å³ per atom", "a": "Å", "b": "Å", "c": "Å", "β": "degrees"}, "notes": ["A calculated cell leaves out zero-point and thermal expansion, unless its method names them.", "The starting structure is a calculated one from the Open Quantum Materials Database, with 8 atoms in the primitive cell.", "The ground states with a U are in r²SCAN+U+rVV10 (U = 2.7 eV on Mo) and PBE+U (U = 4.38 eV on Mo).", "Each ground state has the lowest of a few collinear magnetic orders, which needn't be the real crystal's.", "A method without structure_from relaxed the crystal itself. Its time sums all of its runs on this crystal, with any search of magnetic orders. A method with structure_from starts from that ground state, whose runs its time leaves out, and so does one with relaxed_again_from, which then relaxes the crystal by its own method. Runs on elements and free atoms, which many crystals share, are mostly left out too. Machines differ, so like runs' times can differ severalfold. K-points are counted before symmetry."], "notes_on_several_methods": [{"methods": ["r²SCAN", "r²SCAN+D3", "r²SCAN+D4", "r²SCAN+rVV10"], "note": "The ground state's runs didn't search the filling of the open d or f shell, so a state of lower energy, perhaps with a gap, may have been missed."}], "caution": "Some of these results are doubtful; see the notes after them.", "calculated": {"the local density approximation": [{"method": "LDA", "program": "dft", "values": {"volume": 17.86, "a": 12.416, "b": 3.731, "c": 6.414, "β": 105.83}, "magnetic_order": "none", "vCPU_hours": 0.67, "longest_run": "LDA relaxation (8 atoms, 640 k-points, 7 steps): 36 s on 16 vCPUs (Intel Xeon)"}], "GGAs": [{"method": "BLYP", "program": "dft", "caution": "Some of these results are doubtful; see the notes after them.", "values": {"volume": 35.02, "a": 22.3, "b": 3.808, "c": 6.726, "β": 101.2}, "magnetic_order": "none", "vCPU_hours": 7.3, "longest_run": "BLYP relaxation (8 atoms, 405 k-points, spin-polarised, 27 steps): 8.7 min on 16 vCPUs (Intel Xeon)"}, {"method": "PBE", "program": "dft", "values": {"volume": 22.71, "a": 15.287, "b": 3.781, "c": 6.57, "β": 106.83}, "magnetic_order": "none", "vCPU_hours": 1.9, "longest_run": "PBE relaxation (8 atoms, 240 k-points, spin-polarised, 31 steps): 2.5 min on 16 vCPUs (AMD EPYC)"}, {"method": "PBEsol", "program": "dft", "values": {"volume": 20.04, "a": 13.692, "b": 3.753, "c": 6.463, "β": 105.12}, "magnetic_order": "none", "vCPU_hours": 1.2, "longest_run": "PBEsol relaxation (8 atoms, 240 k-points, spin-polarised, 20 steps): 92 s on 16 vCPUs (AMD EPYC)"}, {"method": "revPBE", "program": "dft", "caution": "Some of these results are doubtful; see the notes after them.", "values": {"volume": 26.68, "a": 17.734, "b": 3.796, "c": 6.628, "β": 106.89}, "magnetic_order": "none", "vCPU_hours": 2.7, "longest_run": "revPBE relaxation, unconverged (8 atoms, 240 k-points, spin-polarised, 30 steps): 2.4 min on 16 vCPUs (AMD EPYC)"}, {"method": "RPBE", "program": "dft", "caution": "Some of these results are doubtful; see the notes after them.", "values": {"volume": 24.87, "a": 16.948, "b": 3.801, "c": 6.646, "β": 111.66}, "magnetic_order": "none", "vCPU_hours": 1.9, "longest_run": "RPBE relaxation, unconverged (8 atoms, 240 k-points, spin-polarised, 30 steps): 3.2 min on 16 vCPUs (AMD EPYC)"}], "GGAs with dispersion forces": [{"method": "PBE+D3", "program": "dft", "values": {"volume": 19.06, "a": 12.909, "b": 3.769, "c": 6.507, "β": 105.53}, "magnetic_order": "none", "vCPU_hours": 1.9, "longest_run": "PBE+D3 relaxation (8 atoms, 600 k-points, spin-polarised, 6 steps): 1.7 min on 16 vCPUs (AMD EPYC)"}, {"method": "revPBE+D3", "program": "dft", "values": {"volume": 18.66, "a": 12.643, "b": 3.768, "c": 6.508, "β": 105.63}, "magnetic_order": "none", "vCPU_hours": 2.1, "longest_run": "revPBE+D3 relaxation (8 atoms, 640 k-points, spin-polarised, 7 steps): 85 s on 16 vCPUs (AMD EPYC)"}], "meta-GGAs": [{"method": "r²SCAN", "program": "dft", "values": {"volume": 20.14, "a": 13.491, "b": 3.775, "c": 6.552, "β": 105.07}, "magnetic_order": "antiferromagnetic", "vCPU_hours": 10, "longest_run": "r²SCAN relaxation (8 atoms, 588 k-points, spin-polarised, 7 steps): 5.5 min on 16 vCPUs (Intel Xeon)"}, {"method": "r²SCAN+D3", "program": "dft", "values": {"volume": 19.06, "a": 12.913, "b": 3.757, "c": 6.522, "β": 105.48}, "magnetic_order": "antiferromagnetic", "vCPU_hours": 8.6, "longest_run": "r²SCAN+D3 relaxation (8 atoms, 640 k-points, spin-polarised, 7 steps): 3.8 min on 16 vCPUs (AMD EPYC)"}, {"method": "r²SCAN+D4", "program": "dft", "values": {"volume": 19.22, "a": 13.01, "b": 3.757, "c": 6.527, "β": 105.42}, "magnetic_order": "antiferromagnetic", "vCPU_hours": 9.8, "longest_run": "r²SCAN+D4 relaxation (8 atoms, 640 k-points, spin-polarised, 7 steps): 4.8 min on 16 vCPUs (AMD EPYC)"}, {"method": "r²SCAN+rVV10", "program": "dft", "values": {"volume": 18.94, "a": 12.844, "b": 3.756, "c": 6.517, "β": 105.48}, "magnetic_order": "antiferromagnetic, undecided", "vCPU_hours": 18, "longest_run": "r²SCAN+rVV10 relaxation, unconverged (8 atoms, 600 k-points, spin-polarised, 24 steps): 10 min on 16 vCPUs (AMD EPYC)"}], "functionals with a Hubbard U": [{"method": "PBE+U", "program": "dft", "values": {"volume": 24.19}, "magnetic_order": "antiferromagnetic", "vCPU_hours": 7.3, "longest_run": "PBE+U relaxation (8 atoms, 560 k-points, spin-polarised, 14 steps): 9.5 min on 16 vCPUs (Intel Xeon)", "notes_on_the_results": {"notes": ["Its relaxed structure has space group Immm."]}}, {"method": "r²SCAN+U+rVV10", "program": "dft", "values": {"volume": 19.94}, "magnetic_order": "antiferromagnetic", "vCPU_hours": 9.7, "longest_run": "r²SCAN+U+rVV10 relaxation (32 atoms, 60 k-points, spin-polarised, 9 steps): 5.1 min on 16 vCPUs (Intel Xeon)", "notes_on_the_results": {"notes": ["Its relaxed structure has space group Immm."]}}], "hybrid functionals": [{"method": "B3LYP", "program": "dft", "caution": "Some of these results are doubtful; see the notes after them.", "values": {"volume": 29.36, "a": 19.11, "b": 3.783, "c": 6.707, "β": 104.39}, "magnetic_order": "antiferromagnetic, undecided", "vCPU_hours": 132, "longest_run": "B3LYP relaxation (8 atoms, 80 k-points, spin-polarised, 40 steps): 3.7 h on 16 vCPUs (AMD EPYC)"}, {"method": "HSE06", "program": "dft", "values": {"volume": 22.31, "a": 14.915, "b": 3.754, "c": 6.591, "β": 104.69}, "magnetic_order": "antiferromagnetic, undecided", "vCPU_hours": 74, "longest_run": "HSE06 relaxation (8 atoms, 80 k-points, spin-polarised, 18 steps): 80 min on 16 vCPUs (AMD EPYC)"}, {"method": "HSE06+D3", "program": "dft", "values": {"volume": 18.64, "a": 12.71, "b": 3.741, "c": 6.511, "β": 105.59}, "magnetic_order": "antiferromagnetic, undecided", "vCPU_hours": 53, "longest_run": "HSE06+D3 relaxation (16 atoms, 40 k-points, spin-polarised, 6 steps): 36 min on 16 vCPUs (Intel Xeon)"}, {"method": "HSEsol", "program": "dft", "values": {"volume": 20.2, "a": 13.851, "b": 3.734, "c": 6.468, "β": 104.97}, "magnetic_order": "antiferromagnetic, undecided", "vCPU_hours": 33, "longest_run": "HSEsol relaxation (8 atoms, 80 k-points, spin-polarised, 9 steps): 22 min on 16 vCPUs (AMD EPYC)"}, {"method": "PBE0", "program": "dft", "values": {"volume": 22.34, "a": 14.901, "b": 3.754, "c": 6.605, "β": 104.63}, "magnetic_order": "antiferromagnetic", "vCPU_hours": 53, "longest_run": "PBE0 relaxation (8 atoms, 80 k-points, spin-polarised, 14 steps): 46 min on 16 vCPUs (Intel Xeon)"}, {"method": "r²SCAN0", "program": "dft", "values": {"volume": 20.68}, "magnetic_order": "antiferromagnetic", "vCPU_hours": 47, "longest_run": "r²SCAN0 relaxation (8 atoms, 80 k-points, spin-polarised, 8 steps): 59 min on 16 vCPUs (AMD EPYC)", "notes_on_the_results": {"notes": ["Its relaxed structure has space group Immm."]}}, {"method": "r²SCANh", "program": "dft", "values": {"volume": 20.2, "a": 13.495, "b": 3.762, "c": 6.593, "β": 105.12}, "magnetic_order": "antiferromagnetic, undecided", "vCPU_hours": 36, "longest_run": "r²SCANh relaxation (8 atoms, 80 k-points, spin-polarised, 6 steps): 24 min on 16 vCPUs (AMD EPYC)"}]}, "notes_on_the_results": {"notes_on_several_methods": [{"methods": ["BLYP", "revPBE", "RPBE", "B3LYP"], "note": "Its relaxation moved far from the starting structure, so its bonding may differ from the real crystal's."}, {"methods": ["BLYP", "revPBE", "RPBE", "B3LYP"], "note": "Its layers, chains or molecules are all but unbound in this functional, so its volume probably depends on where the relaxation stopped."}]}}